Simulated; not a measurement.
{"formula": "CaGd2O4", "space_group": "Fd-3m", "property": "shifts of the vibrations at Γ with pressure", "method": {"name": "harmonic modes at Γ, from force constants by displacements in r²SCAN, in cells with 2% less and more volume, with the shape and atoms relaxed, in the same magnetic order", "program": "The DFT code, with our own scripts for the modes and their slopes", "known_error": "We haven't tested a magnet's slopes against measurement, but in 14 insulators without moments, half of 62 measured slopes, all under 10 cm⁻¹ per GPa, were met within 0.4."}, "notes": ["A Grüneisen parameter is −d ln ν/d ln V, and a slope is that times the frequency over the bulk modulus, both at zero pressure and 0 K.", "In our tests, two codes' Grüneisen parameters differed by up to 0.15 for lines above 170 cm⁻¹, and mostly by up to 0.4 for those from 90 to 150, and none under 90 was compared. For a line near 90 cm⁻¹ that pressure softens fast, they were −5.9 and −4.4.", "Polar modes are taken at their transverse frequencies.", "The magnetic order lowers the symmetry, and so splits some lines. Their means are given.", "The remaining notes are on the crystal's structure and ground state.", "The gap in r²SCAN is typically 20 to 30% too narrow, by our tests.", "r²SCAN can choose the wrong magnetic order, or give one to a crystal that really has none."], "structure": {"origin_choice": 2, "cell": {"a": 9.734}, "sites": [["Ca", "8a", 0.125, 0.125, 0.125], ["Gd", "16d", 0.5, 0.5, 0.5], ["O", "32e", 0.262, 0.262, 0.262]], "relaxed_in": "r²SCAN", "starting_structure": "a calculated one from the Materials Project"}, "values": {"highest_mode_slope_cm-1_per_GPa": 6.0, "highest_mode_gruneisen_parameter": 1.26, "least_gruneisen_parameter_of_modes_from_50_cm-1": -1.7, "modes": [{"frequency_cm-1": 63, "symmetry": "T2u", "allowed_in": "neither Raman nor infrared", "gruneisen_parameter": -1.7, "slope_cm-1_per_GPa": -0.9, "kinetic_energy_and_motion": "Gd 96%"}, {"frequency_cm-1": 138, "symmetry": "Eu", "allowed_in": "neither Raman nor infrared", "gruneisen_parameter": 1.3, "slope_cm-1_per_GPa": 1.6, "kinetic_energy_and_motion": "Gd 100%"}, {"frequency_cm-1": 145, "symmetry": "T1u", "allowed_in": "infrared", "gruneisen_parameter": 0.4, "slope_cm-1_per_GPa": 0.5, "kinetic_energy_and_motion": "Gd 68%, Ca 26%"}, {"frequency_cm-1": 206, "symmetry": "T2g", "allowed_in": "Raman", "gruneisen_parameter": 1.14, "slope_cm-1_per_GPa": 2.0, "kinetic_energy_and_motion": "Ca 90%"}, {"frequency_cm-1": 240, "symmetry": "T1u", "allowed_in": "infrared", "gruneisen_parameter": 1.57, "slope_cm-1_per_GPa": 3.3, "kinetic_energy_and_motion": "Ca 61%, Gd 38%"}, {"frequency_cm-1": 249, "symmetry": "T1u", "allowed_in": "infrared", "gruneisen_parameter": 1.45, "slope_cm-1_per_GPa": 3.1, "kinetic_energy_and_motion": "O 88%; stretches Gd–O"}, {"frequency_cm-1": 256, "symmetry": "A2u", "allowed_in": "neither Raman nor infrared", "gruneisen_parameter": 0.88, "slope_cm-1_per_GPa": 2.0, "kinetic_energy_and_motion": "Gd 100%"}, {"frequency_cm-1": 282, "symmetry": "T2u", "allowed_in": "neither Raman nor infrared", "gruneisen_parameter": 1.59, "slope_cm-1_per_GPa": 3.9, "kinetic_energy_and_motion": "O 96%; stretches Gd–O"}, {"frequency_cm-1": 330, "symmetry": "T1g", "allowed_in": "neither Raman nor infrared", "gruneisen_parameter": 1.35, "slope_cm-1_per_GPa": 3.9, "kinetic_energy_and_motion": "O 100%; stretches Gd–O"}, {"frequency_cm-1": 339, "symmetry": "Eg", "allowed_in": "Raman", "gruneisen_parameter": 1.13, "slope_cm-1_per_GPa": 3.3, "kinetic_energy_and_motion": "O 100%; stretches Gd–O"}, {"frequency_cm-1": 369, "symmetry": "Eu", "allowed_in": "neither Raman nor infrared", "gruneisen_parameter": 0.85, "slope_cm-1_per_GPa": 2.8, "kinetic_energy_and_motion": "O 100%; stretches Gd–O"}, {"frequency_cm-1": 373, "symmetry": "T1u", "allowed_in": "infrared", "gruneisen_parameter": 2.27, "slope_cm-1_per_GPa": 7.4, "kinetic_energy_and_motion": "O 90%; stretches Gd–O and Ca–O"}, {"frequency_cm-1": 384, "symmetry": "T2g", "allowed_in": "Raman", "gruneisen_parameter": 2.37, "slope_cm-1_per_GPa": 8.0, "kinetic_energy_and_motion": "O 90%; stretches Ca–O and Gd–O"}, {"frequency_cm-1": 462, "symmetry": "A2u", "allowed_in": "neither Raman nor infrared", "gruneisen_parameter": 1.48, "slope_cm-1_per_GPa": 6.0, "kinetic_energy_and_motion": "O 100%; stretches Gd–O and Ca–O"}, {"frequency_cm-1": 502, "symmetry": "T2g", "allowed_in": "Raman", "gruneisen_parameter": 0.83, "slope_cm-1_per_GPa": 3.6, "kinetic_energy_and_motion": "O 100%; stretches Gd–O"}, {"frequency_cm-1": 542, "symmetry": "A1g", "allowed_in": "Raman", "gruneisen_parameter": 1.26, "slope_cm-1_per_GPa": 6.0, "kinetic_energy_and_motion": "O 100%"}], "bulk_modulus_GPa": 114}, "ground_state": {"method": "r²SCAN", "program": "dft", "energy_above_hull_meV_per_atom": 78, "magnetic_order": "antiferromagnetic"}, "notes_on_the_results": {"notes": ["A separate calculation of its harmonic spectrum, by frozen waves, found no imaginary mode at its own wavevectors."]}, "run_times": {"this_property": ["r²SCAN relaxation in a fixed cell, 5 runs (14 atoms, 6×6×6 k-mesh, spin-polarised): from 12 s (1 step) to 34 s (3 steps) on 16 vCPUs, summing to 2.0 min.", "r²SCAN finite-difference Γ-point phonons with their ground state, 3 runs (14 atoms, 75 k-points, spin-polarised): 5.1 to 11 min each on 16 vCPUs (Intel Xeon), summing to 21 min.", "Together these used 6.3 vCPU-hours."]}}